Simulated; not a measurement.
{"title": "A matched pair for the selective deposition of HfO₂: Hf(MeCp)₂Me(OMe), with EtOH as the inhibitor, on W(110) and on SiO₂", "precursor": "Hf(MeCp)₂Me(OMe) [methoxo(methyl)bis(methylcyclopentadienyl)hafnium]", "inhibitor": "EtOH [ethanol]", "co-reactant": "H₂O [water]", "series": ["Selective deposition: each precursor, after EtOH [ethanol], on two surfaces. The first is bare W(110), and the second is amorphous SiO₂ with 4.1 OH per nm²", "Selective deposition: Hf(MeCp)₂Me(OMe) [methoxo(methyl)bis(methylcyclopentadienyl)hafnium], after each inhibitor, on two surfaces. The first is bare W(110), and the second is amorphous SiO₂ with 4.1 OH per nm²"], "method": "Plane-wave PAW DFT, on periodic slabs. Learned potentials quenched any glass and proposed the poses and paths, and r²SCAN+rVV10 refined the lowest, so it gives the structures, bond lengths and charges. The other functionals' energies are single points on those structures, with hybrids only where the slab has a gap. A lower pose or path may exist, and only a few sorts of first reaction were searched. On a layer those were up to three sorts at what is left of the surface, and one attack on the inhibitor.", "known_errors": "Such calculations failed our test of whether they predict a measured selectivity. A kinetic rule, which we fixed beforehand, turned their energies into a call of growth on one surface, on the other, or with no selectivity. It was right for 22 of 50 published cases (44%), where always saying “no selectivity” is right for 25. Of the 25 selective cases it got 6 and had 3 backwards, and it called 9 of the other 25 selective. Where all the functionals agreed it was right for 19 of 38. On 24 further cases it got 11, as does that same guess. This tests the slabs, the energies and that rule together, and says nothing of any one energy's accuracy. The simpler comparisons of rates that are given here weren't tested themselves, and neither they nor the methods' agreement should be read as a forecast of whether or where a film grows. Each surface is one small, ideal patch, which is taken to stay as it is. A rate is that of the most reactive site that was found, however scarce, so a face with few such sites can seem as reactive as one with many. Steps, grain boundaries, dirt, later reactions, the precursor's decomposition in the gas and the growth of nuclei are left out, so a ratio of first steps' rates isn't a film's selectivity. This method's transition states missed our check against measurements: r²SCAN+rVV10 put 18 of 19, mostly of small molecules on silicon and metals, lower against the gas than experiments do, and was off by 0.38 eV on average (76% of their mean size, or 3.7 decades in a rate at 250 °C), and rev-vdW-DF2 by 0.30 eV (59%). A second check judged r²SCAN+rVV10's mean errors by pass marks that we fixed beforehand. Its measurements are mostly of small molecules, and its desorptions mostly of weakly bound ones, near 200 K. The 55 free-energy barriers to desorption from metals were 22% off, mostly too high, which passes, but is no better than guessing one value for all (rev-vdW-DF2 was 30% off, mostly too low, and misses). Without Au and Ag r²SCAN+rVV10's error is 32%, which would miss. The 31 on bare oxides and graphite were 18% off, which passes (rev-vdW-DF2 was 29% off, and misses). The 20 prefactors of desorption were 1.5 decades off, mostly too high, which only just passes, but is no better than guessing one value for all. The 16 free-energy barriers to a first reaction on metals were 26% off, mostly too low, which misses (rev-vdW-DF2 was 26% off, mostly too low, and misses). The 14 free-energy barriers to a layer's decomposition on metals were 51% off, mostly too high, which misses, and is no better than guessing one value for all (rev-vdW-DF2 was 50% off, and misses). The worst was four times too high, in a perfect layer that left its fragments no free site, and 3 more layers gave no value. The 10 chances that a precursor reacts at a collision were 4.2 decades off, too high in 8, which misses, and is no better than guessing one value for all (rev-vdW-DF2 was 4.0 decades off, too high in 8, and misses). About half of those references are our estimates from the dose that saturates a face, whereas the calculation is for its best site. The 12 chances that H₂ or CH₄ reacts at a collision with a metal were 1.6 decades off, too high in 12, which passes (rev-vdW-DF2 was 1.0 decades off, too high in 10, and passes). The 43 full layers' densities were 27% off, which misses. On metals the outcome was right for 42 of 43 molecules that react on heating, and 18 of 27 that leave whole, which misses. Another 5 of its slowest cases hadn't ended. No rate was checked for a precursor of Mo, Ru or Hf, on a native oxide, or for any precursor on a layer. The SiO₂ slab isn't in its lowest form. The values here count from the slab as it was prepared, unless they say otherwise.", "definitions": "Energies are electronic ones, in eV, with no zero-point term. A binding energy, a top and a reaction energy count from the surface and the molecule apart, and are negative where they lie lower. A reaction's top is its highest saddle, or what stands in for one, and its products may lie higher still. Its barrier is that top above the whole molecule's bound state, as it's given. No barrier was searched between that state and the gas or a path's start, so the desorption barrier is taken as the binding's size. A reaction's values are those of the site where its path was followed, and its product may lie lower at another. A table of the fastest reaction's rates takes each method's own fastest at each temperature. But on a layer each reaction's way in from the gas was followed too, and gives the top where it's the harder step. A layer's loss counts from the intact layer, with any co-reactant apart. It's that of one of the better-held molecules, so a weaker one may go sooner, and the last ones later. A method that has no value for it is given r²SCAN+rVV10's in the fates. Those and the uptakes are a freshly dosed layer's, before any co-reactant. A star marks what is bound to the surface, and ·H a molecule or ligand that has taken up a hydrogen.", "rates": {"about": "Rates are by transition-state theory, from each named method's energies on r²SCAN+rVV10's structures, with a value for each temperature. The spread is the range of the methods' logarithms. rev-vdW-DF2 and optB88-vdW are close kin, so their agreement shows little. Gases are ideal, with their translation, rigid rotation, symmetry number and spin. Calculated vibrations are r²SCAN+rVV10's harmonic ones, of the whole molecule and of the surface's light atoms that it engages. A small imaginary one counts as real, and any under 50 cm⁻¹ is raised to that. Estimated vibrations come from a rule of ours, which turns a gas's rigid motions into soft vibrations and is fitted to calculated ones, so their prefactors are only typical ones. On 919 calculated states, most of them outside that fit, it misses the free energy's thermal part by 12% on average (about 13-fold in a rate at 280 °C), and by far more with bulky ligands, so it's shifted to match a like calculated state where there is one. For a bulky precursor that is bonded or reacting on an insulator's layer, that shift instead comes from fits of ours to how tightly its structure is held, made on about 4,000 calculated states. With each face left out in turn, they miss those states' thermal part by 5% on average (about threefold in a rate at 250 °C). They're less sure in the most crowded states, and at a top that is no saddle. On a conductor's layer the same fits are used, and are less sure, since they were made on insulators. They're corrected there by half of their mean miss on the clean face, for that precursor or else for others. Every site is taken to cover 0.2 nm², to match the calculated one, to ignore its neighbours and to trap each molecule that strikes it while it's empty. Desorption follows from that by detailed balance. “At once” marks a constant over kT/h, about 10¹³ s⁻¹, where this theory fails and no spread is given. A reaction's rate is how fast an unreacted site is converted for good, if that were its only reaction. A product can fall back until its by-product leaves, or until a further step uses it up, which is assumed to take a second. Only the time that a site spends unreacted is counted, so a rate can exceed that step's. A layer's group that leaves as a molecule counts as lost only once it's in the gas. An H atom that splits off an arriving molecule on a metal is assumed not to return. The rate includes the wait for a molecule, so it can't exceed the collisions, and methods that all reach that limit may still differ on the barrier. Tunnelling, other conformers and a weakly bound molecule's free gliding are left out, so the spread isn't the whole error. These are single steps on an ideal face, and not rates of growth.", "celsius": [150, 250, 350], "pressures_Pa": {"precursor": 10, "inhibitor": 100, "co-reactant": 100}}, "surfaces": {"W(110)": {"is": "bare W(110)", "work_function_eV": {"r²SCAN+rVV10": 4.99}}, "SiO₂": {"is": "amorphous SiO₂ with 4.1 OH per nm²", "note": "This is one patch of 1.5 nm² of one glass, whose sites differ from each other and from other patches'. It has strained small rings, and hollows about 5 Å deep.", "its_form_here": "These are the values of another form of the surface, 0.02 eV below the prepared one in r²SCAN+rVV10, to which it relaxed once a molecule was taken off.", "slab's_band_edges_from_the_vacuum_eV": {"r²SCAN+rVV10": {"highest_filled": -7.93, "lowest_empty": -1.73}, "HSE06-D3(BJ)": {"highest_filled": -8.87, "lowest_empty": -1.54}}}}, "precursor_on_the_clean_surfaces": {"SiO₂": {"cell": "1.45 nm², 101 atoms before the gas, 1×1 k-points and 540 eV", "whole_molecule": {"held_by": "1 hydrogen bond between its O and the face's H", "shortest_distances_Å": {"its O to the face's H": 1.56}, "its_most_stretched_bond": "Hf–O, by 4%", "bader_charge_of_the_bound_molecule_e": 0.09, "binding_energy_eV": {"r²SCAN+rVV10": -1.55, "rev-vdW-DF2": -1.45, "optB88-vdW": -1.84, "HSE06-D3(BJ)": -1.7, "ωB97M-V": -1.61, "spread": "0.39 eV (25%)"}, "vibrations": "calculated", "desorption": {"log10_prefactor_per_second_at_250_C": 20.0, "log10_rate_constant_per_second": {"r²SCAN+rVV10": [2.6, 6.0, 8.2], "rev-vdW-DF2": [3.8, 6.9, 9.0], "optB88-vdW": [-0.9, 3.1, 5.8], "HSE06-D3(BJ)": [0.8, 4.5, 6.9], "ωB97M-V": [1.9, 5.4, 7.7], "spread": [4.7, 3.8, 3.2]}}}, "fastest_reaction_by_r²SCAN+rVV10_at_250_C": {"equation": "O–H* + Hf(MeCp)₂Me(OMe) → O–Hf(MeCp)₂(OMe)* + CH₄", "doubts": ["Some of these results are doubtful; see the notes after them."], "sort": "exchange of its Me with the face's O–H", "lengths_at_its_top_Å": {"O–H, parting": 1.29, "Hf–C, parting": 2.41, "H–C, forming": 1.38, "Hf–O, forming": 3.57}, "reaction_energy_with_the_by_product_in_the_gas_eV": {"r²SCAN+rVV10": -2.88, "rev-vdW-DF2": -2.74, "optB88-vdW": -3.15, "HSE06-D3(BJ)": -2.94, "ωB97M-V": -2.95, "spread": "0.41 eV (14%)"}, "desorption_barrier_of_the_by_product_eV": "The products lie under 0.1 eV higher apart than where the path ended, which may be a strained state.", "vibrations": "calculated and estimated", "log10_prefactor_per_second_at_250_C": 12.4, "notes_on_the_results": {"doubts": ["Another proposed path, which might be lower, came to nothing in DFT."]}}, "other_reactions": [{"equation": "O–H* + Hf(MeCp)₂Me(OMe) → O–Hf(MeCp)₂Me* + MeOH", "r²SCAN+rVV10": {"reaction_energy_with_the_by_product_in_the_gas_eV": -1.07}}]}}, "inhibitor_on_the_clean_surfaces": {"W(110)": {"cell": "1.13 nm², 64 atoms before the gas, 3×3 k-points and 540 eV", "whole_molecule": {"held_by": "1 bond between its O and the face's W", "shortest_distances_Å": {"its O to the face's W": 2.19}, "bader_charge_of_the_bound_molecule_e": 0.0, "binding_energy_eV": {"r²SCAN+rVV10": -1.14, "rev-vdW-DF2": -0.96, "optB88-vdW": -1.0, "spread": "0.18 eV (16%)"}, "vibrations": "calculated", "desorption": {"log10_prefactor_per_second_at_250_C": 16.3, "log10_rate_constant_per_second": {"r²SCAN+rVV10": [4.0, 6.3, 7.9], "rev-vdW-DF2": [6.1, 8.0, 9.4], "optB88-vdW": [5.6, 7.7, 9.1], "spread": [2.1, 1.7, 1.5]}}}, "fastest_reaction_by_r²SCAN+rVV10_at_250_C": {"equation": "EtOH → OEt* + H*, by O–H scission", "sort": "scission of its O–H bond", "lengths_at_its_top_Å": {"O–H, parting": 1.18}, "bader_charge_of_the_gas's_atoms_at_its_end_e": -1.14, "barrier_eV": {"r²SCAN+rVV10": 0.31, "rev-vdW-DF2": 0.32, "optB88-vdW": 0.37, "spread": "0.06 eV (19%)"}, "vibrations": "calculated", "log10_prefactor_per_second_at_250_C": 12.6}, "log10_rate_of_the_fastest_reaction_per_site_per_second": {"r²SCAN+rVV10": [5.6, 5.5, 5.5], "rev-vdW-DF2": [5.6, 5.5, 5.5], "optB88-vdW": [5.6, 5.5, 5.5], "spread": [0.0, 0.0, 0.0]}, "other_reactions": [{"equation": "EtOH → C₂H₅O* + H*, by C–H scission", "doubts": ["Some of these results are doubtful; see the notes after them."], "notes_on_the_results": {"doubts": ["Its reaction energy is that of a lower form of the product, to which no way was calculated."]}}]}, "SiO₂": {"cell": "1.45 nm², 101 atoms before the gas, 1×1 k-points and 540 eV", "whole_molecule": {"held_by": "1 hydrogen bond between its O and the face's H and 1 hydrogen bond between its H and the face's O", "shortest_distances_Å": {"its O to the face's H": 1.59, "its H to the face's O": 1.91}, "bader_charge_of_the_bound_molecule_e": 0.04, "binding_energy_eV": {"r²SCAN+rVV10": -1.0, "rev-vdW-DF2": -0.98, "optB88-vdW": -1.11, "HSE06-D3(BJ)": -1.01, "ωB97M-V": -0.96, "spread": "0.15 eV (15%)"}, "vibrations": "calculated", "desorption": {"log10_prefactor_per_second_at_250_C": 17.0, "log10_rate_constant_per_second": {"r²SCAN+rVV10": [6.3, 8.3, 9.7], "rev-vdW-DF2": [6.5, 8.5, 9.9], "optB88-vdW": [5.0, 7.3, 8.8], "HSE06-D3(BJ)": [6.1, 8.2, 9.6], "ωB97M-V": [6.7, 8.7, 10.0], "spread": [1.7, 1.4, 1.2]}}}, "fastest_reaction_by_r²SCAN+rVV10_at_250_C": {"equation": "OH* + EtOH → OEt* + H₂O", "doubts": ["Some of these results are doubtful; see the notes after them."], "sort": "condensation of its O–H with the face's O–H group", "lengths_at_its_top_Å": {"O–H, parting": 1.16, "Si–O, forming": 1.79, "H–O, forming": 1.18}, "barrier_eV": {"r²SCAN+rVV10": 1.32, "rev-vdW-DF2": 1.33, "optB88-vdW": 1.42, "HSE06-D3(BJ)": 1.5, "ωB97M-V": 1.47, "spread": "0.18 eV (14%)"}, "reaction_energy_with_the_by_product_in_the_gas_eV": {"r²SCAN+rVV10": -0.16, "rev-vdW-DF2": -0.16, "optB88-vdW": -0.21, "HSE06-D3(BJ)": -0.16, "ωB97M-V": -0.19, "spread": "0.05 eV (31%)"}, "desorption_barrier_of_the_by_product_eV": "The products lie under 0.1 eV higher apart than where the path ended, which may be a strained state.", "vibrations": "calculated", "log10_prefactor_per_second_at_250_C": 11.5, "notes_on_the_results": {"doubts": ["A stretch of its way has no located saddle, and a higher one may lie there.", "One of its bonds parts where no saddle was located, so its saddle is that of another stage."]}}, "log10_rate_of_the_fastest_reaction_per_site_per_second": {"r²SCAN+rVV10": [-3.2, -2.5, -2.2], "rev-vdW-DF2": [-3.6, -2.9, -2.5], "optB88-vdW": [-3.5, -2.5, -2.1], "HSE06-D3(BJ)": [-4.0, -4.3, -3.6], "ωB97M-V": [-4.3, -4.2, -3.7], "spread": [1.1, 1.8, 1.6]}, "other_reactions": [{"equation": "EtOH → OEt* + H*, by O–H scission, opening one of the face's Si–O bonds", "notes_on_the_results": {"doubts": ["At 250 °C its product mostly falls back.", "A path with a saddle 0.37 eV lower was passed over, for its poorer product or its other stages."]}}]}}, "inhibitor_layers": {"W(110)": {"form": "a layer of C₂H₅O from EtOH, held by O–W bonds (EtOH → C₂H₅O* + ½ H₂)", "molecules_in_the_cell": 10, "molecules_per_nm2": 6.7, "height_Å": 4.8, "bonds_to_the_face": {"O–W": {"for_each_molecule": 2.0, "mean_Å": 2.15}}, "share_of_the_face_hidden_from_above": 0.98, "widest_opening_from_above_Å": 0.6, "widest_opening_with_one_missing_Å": 1.3, "energy_of_adding_the_first_eV": {"r²SCAN+rVV10": -1.84, "rev-vdW-DF2": -1.68, "optB88-vdW": -1.75, "spread": "0.16 eV (9%)"}, "loss_by_heat": {"equation": "C₂H₅O* → C₂H₅* + O*", "doubts": ["Some of these results are doubtful; see the notes after them."], "top_eV": {"r²SCAN+rVV10": 0.79, "rev-vdW-DF2": 0.81, "optB88-vdW": 0.82, "spread": "0.03 eV (4%)"}, "reaction_energy_eV": {"r²SCAN+rVV10": -1.39, "rev-vdW-DF2": -1.13, "optB88-vdW": -1.13, "spread": "0.26 eV (19%)"}, "vibrations": "calculated and estimated", "log10_rate_of_crossing_its_top_per_molecule_per_second": {"r²SCAN+rVV10": [4.7, 6.3, 7.5], "rev-vdW-DF2": [4.4, 6.1, 7.3], "optB88-vdW": [4.2, 6.0, 7.2], "spread": [0.5, 0.3, 0.3]}, "notes_on_the_results": {"doubts": ["In C₂H₅O* → C₂H₅* + O* nothing was followed to the gas. Its products lie where the path ended, which may be far above their lowest places. So the molecule may decompose nearly as fast as it crosses that top.", "A path with a saddle 0.19 eV lower was passed over, for its poorer product or its other stages.", "The layer is crowded, in that its weakest molecule gains 1.1 eV less than a lone one in r²SCAN+rVV10. Any one molecule's loss can relieve that, so a fast loss may only thin the layer."]}}, "loss_by_H₂O": {"equation": "C₂H₅O* + H₂O → EtOH + OH*", "doubts": ["Some of these results are doubtful; see the notes after them."], "top_eV": {"r²SCAN+rVV10": -0.53, "rev-vdW-DF2": -0.34, "optB88-vdW": -0.36, "spread": "0.19 eV (36%)"}, "reaction_energy_with_the_by_product_in_the_gas_eV": {"r²SCAN+rVV10": -0.55, "rev-vdW-DF2": -0.47, "optB88-vdW": -0.39, "spread": "0.16 eV (29%)"}, "vibrations": "calculated", "log10_rate_per_molecule_per_second": {"r²SCAN+rVV10": [5.8, 5.6, 5.3], "rev-vdW-DF2": [5.2, 4.6, 4.0], "optB88-vdW": [5.4, 4.7, 4.2], "spread": [0.6, 1.0, 1.3]}, "notes_on_the_results": {"doubts": ["This is of H₂O's binding. The face has rearranged under the bound molecule, in that 1 of its W–O bonds parted. The binding includes that, and no barrier to it was searched for.", "The layer is crowded, in that its weakest molecule gains 1.1 eV less than a lone one in r²SCAN+rVV10. Any one molecule's loss can relieve that, so a fast loss may only thin the layer."]}}}, "SiO₂": {"form": "a layer of C₂H₅O from EtOH, held by O–Si bonds, in place of some of the face's OH (EtOH + OH* → C₂H₅O* + H₂O)", "molecules_in_the_cell": 5, "molecules_per_nm2": 3.4, "height_Å": 2.1, "bonds_to_the_face": {"O–Si": {"for_each_molecule": 1.0, "mean_Å": 1.61}}, "hydrogen_bonds": {"the face's O–H to its O": {"for_each_molecule": 0.2, "mean_Å": 2.04}}, "share_of_the_face_hidden_from_above": 0.62, "widest_opening_from_above_Å": 4.2, "widest_opening_with_one_missing_Å": 4.8, "face's_protons_left_in_the_cell": {"O–H": 1}, "energy_of_adding_the_first_eV": {"r²SCAN+rVV10": -0.2, "rev-vdW-DF2": -0.21, "optB88-vdW": -0.29, "HSE06-D3(BJ)": -0.23, "ωB97M-V": -0.24, "spread": "0.09 eV (45%)"}, "loss_by_heat": {"equation": "C₂H₅O* + H* → EtOH", "doubts": ["Some of these results are doubtful; see the notes after them."], "top_eV": {"rev-vdW-DF2": 1.51, "optB88-vdW": 1.58, "HSE06-D3(BJ)": 1.62, "ωB97M-V": 1.69}, "reaction_energy_with_the_by_product_in_the_gas_eV": {"r²SCAN+rVV10": 2.22, "rev-vdW-DF2": 2.04, "optB88-vdW": 2.22, "HSE06-D3(BJ)": 2.13, "ωB97M-V": 2.23, "spread": "0.19 eV (9%)"}, "vibrations": "calculated", "log10_rate_per_molecule_per_second": {"r²SCAN+rVV10": [-8.2, -3.4, -0.4], "rev-vdW-DF2": [-6.0, -1.8, 0.8], "optB88-vdW": [-8.2, -3.4, -0.2], "HSE06-D3(BJ)": [-7.1, -2.7, 0.0], "ωB97M-V": [-8.3, -3.6, -0.7], "spread": [2.3, 1.8, 1.5]}, "notes_on_the_results": {"doubts": ["Another proposed path, which might be lower, came to nothing in DFT.", "The step C₂H₅O* + H* → EtOH uses up a cell's 1 remaining acidic H, so by itself it can take at most 1 of its 5 molecules, and only thins the layer."]}}, "loss_by_H₂O": {"equation": "C₂H₅O* + H₂O → EtOH + OH*", "doubts": ["Some of these results are doubtful; see the notes after them."], "top_eV": {"r²SCAN+rVV10": 0.95, "rev-vdW-DF2": 0.96, "optB88-vdW": 0.94, "HSE06-D3(BJ)": 1.08, "ωB97M-V": 1.06, "spread": "0.14 eV (15%)"}, "reaction_energy_with_the_by_product_in_the_gas_eV": {"r²SCAN+rVV10": 0.12, "rev-vdW-DF2": 0.15, "optB88-vdW": 0.23, "HSE06-D3(BJ)": 0.16, "ωB97M-V": 0.18, "spread": "0.11 eV (92%)"}, "vibrations": "calculated", "log10_rate_per_molecule_per_second": {"r²SCAN+rVV10": [-9.5, -7.3, -5.9], "rev-vdW-DF2": [-9.6, -7.4, -5.9], "optB88-vdW": [-9.4, -7.3, -5.8], "HSE06-D3(BJ)": [-11.0, -8.6, -6.9], "ωB97M-V": [-10.9, -8.4, -6.8], "spread": [1.6, 1.3, 1.1]}, "notes_on_the_results": {"doubts": ["Another proposed path, which might be lower, came to nothing in DFT."]}}, "notes_on_the_results": {"doubts": ["By r²SCAN+rVV10 this form wouldn't be taken up in 100 s at 100 Pa and then stay for a second, between 100 and 300 °C, so the layer may not form."]}}}, "precursor_on_a_full_layer": {"W(110)": {"note": "These take the layer as given, though r²SCAN+rVV10 doesn't show it to stay at 150 or 250 or 350 °C.", "whole_molecule": {"held_by": "no bond or hydrogen bond, going by distances", "shortest_distances_Å": {"its Hf to an inhibitor's H": 3.35}, "height_of_its_Hf_above_the_undisturbed_layer's_highest_heavy_atom_Å": 3.3, "bader_charge_of_the_bound_molecule_e": 0.0, "binding_energy_eV": {"r²SCAN+rVV10": -0.71, "rev-vdW-DF2": -0.64, "optB88-vdW": -0.95, "spread": "0.31 eV (44%)"}, "vibrations": "estimated", "desorption": {"log10_prefactor_per_second_at_250_C": 18.8, "log10_rate_constant_per_second": {"r²SCAN+rVV10": [11.6, 13.0, "at once"], "rev-vdW-DF2": [12.4, "at once", "at once"], "optB88-vdW": [8.7, 10.7, 12.0], "spread": [3.7, null, null]}}}, "fastest_reaction_by_r²SCAN+rVV10_at_250_C": {"equation": "Hf(MeCp)₂Me(OMe) → C₁₄H₁₉HfO* + H*, by C–H scission", "doubts": ["Some of these results are doubtful; see the notes after them."], "sort": "scission of one of its C–H bonds", "lengths_at_its_top_Å": {"C–H, parting": 1.88}, "barrier_eV": {"r²SCAN+rVV10": 2.76, "rev-vdW-DF2": 3.02, "optB88-vdW": 3.07, "spread": "0.31 eV (11%)"}, "top_eV": {"r²SCAN+rVV10": 2.05, "rev-vdW-DF2": 2.38, "optB88-vdW": 2.11, "spread": "0.33 eV (16%)"}, "reaction_energy_eV": {"r²SCAN+rVV10": 0.64, "rev-vdW-DF2": 0.86, "optB88-vdW": 0.62, "spread": "0.24 eV (38%)"}, "vibrations": "estimated", "log10_prefactor_per_second_at_250_C": 10.4, "notes_on_the_results": {"doubts": ["Its saddle wasn't followed down to the reactants and the products.", "Its product has a HfC₁₄H₁₉O with no bond to the face or the layer. Whether that would stay wasn't calculated.", "The search moved inhibitors by up to 2.3 Å across the face, and the energies include that. No barrier to those moves was calculated, so the layer may block more than this shows.", "The single point of the reaction's top lies 0.07 eV below the run that made its structure, so the two are probably in different electronic states."]}}, "log10_rate_of_the_fastest_reaction_per_site_per_second": {"r²SCAN+rVV10": [-27.6, -23.2, -20.2], "rev-vdW-DF2": [-31.1, -26.0, -22.8], "optB88-vdW": [-27.2, -22.9, -20.6], "spread": [3.9, 3.1, 2.6]}, "other_reactions": [{"equation": "Hf(MeCp)₂Me(OMe) → Hf(MeCp)₂(OMe)* + Me*", "doubts": ["Some of these results are doubtful; see the notes after them."], "r²SCAN+rVV10": {"top_eV": 2.09, "reaction_energy_eV": 0.37}, "notes_on_the_results": {"doubts": ["Its saddle wasn't followed down to the reactants and the products.", "Its product has a HfC₁₃H₁₇O with no bond to the face or the layer. Whether that would stay wasn't calculated.", "The search moved inhibitors by up to 1.9 Å across the face, and the energies include that. No barrier to those moves was calculated, so the layer may block more than this shows."]}}]}, "SiO₂": "It wasn't calculated, since this layer isn't shown to stay at any of these temperatures, by any of the methods."}, "precursor_on_a_layer_with_one_molecule_missing": {"W(110)": {"note": "These take the layer as given, though r²SCAN+rVV10 doesn't show it to stay at 150 or 250 or 350 °C.", "whole_molecule": {"held_by": "no bond or hydrogen bond, going by distances", "shortest_distances_Å": {"its Hf to an inhibitor's H": 3.34}, "height_of_its_Hf_above_the_undisturbed_layer's_highest_heavy_atom_Å": 3.3, "bader_charge_of_the_bound_molecule_e": 0.0, "binding_energy_eV": {"r²SCAN+rVV10": -0.64, "rev-vdW-DF2": -0.54, "optB88-vdW": -0.81, "spread": "0.27 eV (42%)"}, "vibrations": "estimated", "desorption": {"log10_rate_constant_per_second": {"r²SCAN+rVV10": [12.4, "at once", "at once"], "rev-vdW-DF2": ["at once", "at once", "at once"], "optB88-vdW": [10.4, 12.0, 13.1]}}}, "fastest_reaction_by_r²SCAN+rVV10_at_250_C": {"equation": "Hf(MeCp)₂Me(OMe) → C₁₄H₁₉HfO* + H*, by C–H scission", "doubts": ["Some of these results are doubtful; see the notes after them."], "sort": "scission of one of its C–H bonds", "lengths_at_its_top_Å": {"C–H, parting": 1.8}, "barrier_eV": {"r²SCAN+rVV10": 1.74, "rev-vdW-DF2": 1.92, "optB88-vdW": 1.93, "spread": "0.19 eV (11%)"}, "top_eV": {"r²SCAN+rVV10": 1.09, "rev-vdW-DF2": 1.38, "optB88-vdW": 1.11, "spread": "0.29 eV (27%)"}, "reaction_energy_eV": {"r²SCAN+rVV10": 0.4, "rev-vdW-DF2": 0.64, "optB88-vdW": 0.4, "spread": "0.24 eV (60%)"}, "vibrations": "estimated", "log10_prefactor_per_second_at_250_C": 10.0, "notes_on_the_results": {"doubts": ["By r²SCAN+rVV10 at 250 °C its H could return within a second, so its rate holds only if that H is carried off.", "Its saddle wasn't followed down to the reactants and the products.", "Its product has a HfC₁₄H₁₉O with no bond to the face or the layer. Whether that would stay wasn't calculated.", "The search met a form of the layer that lies 0.21 eV below the one that it was given, and its energies count from that.", "The search took the layer to a still lower form. Relaxed alone in r²SCAN+rVV10, it lies 0.19 eV lower for the reaction's top and 0.09 eV lower for the products on the surface, and those energies count from it. No barrier to the layer's change was calculated."]}}, "log10_rate_of_the_fastest_reaction_per_site_per_second": {"r²SCAN+rVV10": [-16.7, -14.5, -12.9], "rev-vdW-DF2": [-20.1, -17.2, -15.2], "optB88-vdW": [-16.9, -14.7, -13.1], "spread": [3.4, 2.7, 2.3]}, "other_reactions": [{"equation": "Hf(MeCp)₂Me(OMe) → Hf(MeCp)₂(OMe)* + Me*", "doubts": ["Some of these results are doubtful; see the notes after them."], "r²SCAN+rVV10": {"top_eV": 1.53, "reaction_energy_eV": 0.01}, "notes_on_the_results": {"doubts": ["Its saddle wasn't followed down to the reactants and the products.", "Its product has a HfC₁₃H₁₇O with no bond to the face or the layer. Whether that would stay wasn't calculated.", "The search met a form of the layer that lies 0.21 eV below the one that it was given, and its energies count from that."]}}], "notes_on_the_results": {"doubts": ["The search met a form of the layer that lies 0.21 eV below the one that it was given, and its energies count from that.", "The search took the layer to a still lower form. Relaxed alone in r²SCAN+rVV10, it lies 0.07 eV lower for the bound precursor, and that energy counts from it. No barrier to the layer's change was calculated."]}}, "SiO₂": "It wasn't calculated, since this layer isn't shown to stay at any of these temperatures, by any of the methods."}, "comparison": {"about": "These are calculated steps on ideal slabs, and no forecast of whether or where a film grows, even where the methods agree. A rule that we built on such steps called 22 of 50 published cases of selective deposition rightly (44%), where always saying “no selectivity” gets 25. What follows comes from the same states as the rates above. The precursor's uptake is how often an empty site gains it for at least a second. Where the bound molecule stays that long, every collision is assumed to count, less any that a calculated saddle before that state turns back. Otherwise it's the collisions times the chance of its likeliest reaction that leaves its central atom there. It has a range where a product can fall back or carry that atom off, or where the whole molecule, if it ignored its neighbours, would fill most sites but leaves within a second, as the further step that uses that state up takes a second or no time. Where r²SCAN+rVV10 has a by-product leave within that second, its calculated exit is the further step, and gives no range. By our own criterion the inhibitor stays where a lone molecule takes the layer's form within 100 s at 100 Pa, and then can't return to the gas within a second. A form that loses an H to a metal, or an acidic one to a bare metallic nitride's N or a metal's adsorbed O (whose hop to the metal is assumed), stays instead unless it's over 0.2 eV uphill in free energy, with that H adsorbed or gone as H₂ at 0.1 Pa, and always where we lack the H's energy. The layer is then taken to be complete, unless heat removes one of its molecules, or takes one over the top of a scission on a metal (other than a β hydrogen's), within a second, which may only thin it, and the precursor then has no rate. Nor has it where a form that wouldn't last crosses such a top, or loses one of two fragments other than H, sooner than it returns to the gas. Otherwise, where no form stays the surface is taken to be clean, though a few molecules may still break there, and where only another form does, whose layer wasn't calculated, the precursor has no rate. A layer is full by our own cut-off on what a further molecule gains, and a missing molecule's site is as it was before the inhibitor came. Further bonds, cross-links and reactions of a molecule's leftover ligands are left out, and only a few sorts of loss were searched. A form that has given off a by-product is assumed not to return, though on a hydroxylated oxide it might, by taking a neighbouring OH's proton.", "the_inhibitor's_fate": {"W(110)": {"r²SCAN+rVV10": ["thins or decomposes", "thins or decomposes", "thins or decomposes"], "rev-vdW-DF2": ["thins or decomposes", "thins or decomposes", "thins or decomposes"], "optB88-vdW": ["thins or decomposes", "thins or decomposes", "thins or decomposes"]}, "SiO₂": {"r²SCAN+rVV10": ["reacts too slowly to stay", "reacts too slowly to stay", "reacts too slowly to stay"], "rev-vdW-DF2": ["reacts too slowly to stay", "reacts too slowly to stay", "reacts too slowly to stay"], "optB88-vdW": ["reacts too slowly to stay", "reacts too slowly to stay", "reacts too slowly to stay"], "HSE06-D3(BJ)": ["reacts too slowly to stay", "reacts too slowly to stay", "reacts too slowly to stay"], "ωB97M-V": ["reacts too slowly to stay", "reacts too slowly to stay", "reacts too slowly to stay"]}}, "log10_of_the_precursor's_uptake_on_W(110)_over_that_on_SiO₂": {"without the inhibitor": {"r²SCAN+rVV10": [0.1, 0.8, 1.8], "rev-vdW-DF2": [0.1, 0.9, 1.9], "optB88-vdW": [0.0, 0.0, 0.1], "spread": [0.1, 0.9, 1.8]}}, "at_250_C": {"the inhibitor": "By r²SCAN+rVV10, on W(110) the inhibitor thins or decomposes, and on SiO₂ it reacts too slowly to stay. On W(110) heat breaks up a better-held molecule of the layer in very roughly 10^-6 s (C₂H₅O* → C₂H₅* + O*, -1.4 eV), though its fragments may rejoin. What that leaves can differ from the calculated gap. On W(110) H₂O removes a better-held molecule of the layer in about 10^-6 s (C₂H₅O* + H₂O → EtOH + OH*, -0.5 eV), which may only thin it, as it's crowded. What that leaves can differ from the calculated gap. On SiO₂ the inhibitor would react in about 10^2.5 s, so a longer dose or a slightly lower barrier would leave some of it.", "without the inhibitor": "By r²SCAN+rVV10, on W(110) the precursor binds by 3.1 eV and stays, and is assumed to be taken up at every collision, which is an upper limit, as any barrier on its way in is left out. On W(110) its bound state already has a bond far longer than in the gas, and so is partly reacted. On SiO₂ the precursor is taken up by reacting (O–H* + Hf(MeCp)₂Me(OMe) → O–Hf(MeCp)₂(OMe)* + CH₄), at about 10^3 s⁻¹. Its calculated uptake is within tenfold on the two by all 3 methods. It's over 1 s⁻¹ on both by all 3 methods."}}, "run_times": {"about": "Measured hours of all the calculations that this pair draws on, most of which other records share. A card is a GPU.", "programs": ["dft", "dft", "PET-MAD-S 1.6.0", "simple-dftd3 1.7"], "r²SCAN+rVV10": {"core_hours": 2517.91, "card_hours": 0.62}, "rev-vdW-DF2": {"core_hours": 275.23}, "optB88-vdW": {"core_hours": 263.74}, "HSE06-D3(BJ)": {"core_hours": 0.4, "card_hours": 0.16}, "ωB97M-V": {"core_hours": 1.18, "card_hours": 0.32}, "searches, and other runs": {"core_hours": 836.15, "card_hours": 0.31}}}